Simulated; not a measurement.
{"formula": "Ca3ZnP", "space_group": "Pnma", "property": "magnetic ground state among collinear orders", "method": {"name": "r²SCAN+rVV10", "program": "dft", "known_error": "On insulators without a U in our tests, it told rightly whether a magnet has a net moment or is an antiferromagnet in 124 of 135, missed measured ordered moments by 0.4 μB on average, and gave an order to 9 of 22 that really have none. Its competing phases and elements may have used any of our builds. Put on one zero, their energies agreed within 0.13 meV per atom in nine of ten, but about one magnetic run in fifty ended in another state."}, "notes": ["The moments are spins alone, and a site's is that within a sphere whose radius is about 0.4 of its atom's shortest bond."], "caution": "Some of these results are doubtful; see the notes after them.", "structure": {"cell": {"a": 7.506, "b": 4.354, "c": 16.843}, "sites": [["Ca", "4c", 0.0173, 0.25, 0.0972], ["Ca", "4c", 0.1659, 0.25, 0.7106], ["Ca", "4c", 0.3684, 0.25, 0.944], ["Zn", "4c", 0.138, 0.25, 0.3004], ["P", "4c", 0.2643, 0.25, 0.5398]], "relaxed_in": "r²SCAN+rVV10", "starting_structure": "a calculated one from the Open Quantum Materials Database"}, "values": {"magnetic_order": "antiferromagnetic", "kind_of_order_is_decided_in_this_method": true, "net_moment_μB_per_formula_unit": 0.0, "site_moments_μB": {"Zn": [0.22, -0.22]}, "list_of_orders": [{"order": "the ground state's order (spins opposed in all of the Zn–Zn pairs at 4.08 Å, all at 4.38 Å, half at 7.37 Å and none at 7.41 Å)", "energy_meV_per_magnetic_atom": -38}, {"order": "spins opposed in all of the Zn–Zn pairs at 4.08 Å, none at 4.38 Å, none at 7.37 Å and none at 7.41 Å", "energy_meV_per_magnetic_atom": -18.4}, {"order": "weak moments", "energy_meV_per_magnetic_atom": -11.6}, {"order": "parallel spins (0.1 μB on Zn) with another filling of the orbitals", "energy_meV_per_magnetic_atom": -9.6}, {"order": "parallel spins (0.1 μB on Zn)", "energy_meV_per_magnetic_atom": 0}]}, "ground_state": {"method": "r²SCAN+rVV10", "program": "dft", "energy_above_hull_meV_per_atom": 66}, "notes_on_the_results": {"notes": ["By their coarse meshes of k-points, the list's energies can be several meV off.", "Spins are opposed in all of the Zn–Zn pairs at 4.12 Å and in all at 4.35 Å.", "This is the lowest state found from 11 collinear starts. The list's distances and energies, per Zn, are from rougher runs with fewer k-points, on the structure to which parallel spins first relaxed. With the two compared states relaxed and with the full k-points, this state lies 36 meV per Zn below parallel spins. The list leaves out the state without moments, which lies at +30. In the list, the states at −18.4, −11.6, −9.6 and 0 are metals.", "Parallel spins gain 11.9 meV per Zn by a distortion that changes the crystal's symmetry, to which an opposed start led. No other order was obtained there.", "In r²SCAN+rVV10, a gap as narrow as this crystal's is often half the real one, or less."]}}